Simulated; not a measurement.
{"formula": "Hf3Rh2Zn3", "space_group": "P-62m", "property": "relaxed structure and formation energy", "method": {"name": "r²SCAN", "program": "dft", "known_error": "On alloys and other crystals with few anions or none in our tests, it missed measured formation enthalpies by 0.05 eV per atom and volumes by 1.5% on average. Its competing phases and elements may have used any of our builds. Put on one zero, their energies agreed within 0.13 meV per atom in nine of ten, but about one magnetic run in fifty ended in another state."}, "notes": ["A learned potential took the relaxation's first steps, and DFT finished it. No distortion of lower symmetry was looked for, except any that an order of spins or orbitals brings, so the crystal may be unstable against one.", "The values with spin–orbit coupling rest on a further run, with no atom moved. All the others leave it out.", "The hull is built from a list of measured and predicted phases of these elements, in the same method. Most of those were relaxed by a learned potential and then loosely by DFT, which in a few left the potential's cell as it was.", "In our tests the cohesive energies of 22 transition metals missed by 0.4 eV per atom on average, and a compound carries its elements' errors in proportion.", "The states at the Fermi level are averaged over about 0.1 eV.", "The formation energy is relative to hcp Hf, fcc Rh and hcp Zn.", "Our list of phases has no other structure of this formula, so none was compared."], "values": {"formation_energy_eV_per_atom": -0.538, "energy_above_hull_meV_per_atom": 85, "cohesive_energy_eV_per_atom": 4.84, "band_gap_eV": 0.0, "states_at_fermi_level_per_eV_per_atom": 0.53, "unenhanced_sommerfeld_coefficient_mJ_per_K2_per_mol_of_atoms": 1.25, "density_g_per_cm3": 11.13, "volume_Å3_per_atom": 17.49, "magnetic_order": "none", "formation_energy_with_spin_orbit_eV_per_atom": -0.539, "band_gap_with_spin_orbit_eV": 0.0, "states_at_fermi_level_with_spin_orbit_per_eV_per_atom": 0.53, "dimensions_of_bonding": 3, "is_polar": false, "nearest_neighbours_Å": {"Hf–Rh": 2.67, "Zn–Zn": 2.71}, "neighbours": {"Hf": "4 Rh at 2.67 Å, 6 Zn (4 at 3.01 and 2 at 3.02 Å) and 2 Hf at 3.30 Å", "Rh": "6 Hf at 2.67 Å and 3 Zn at 2.80 Å", "Zn": "4 Zn (2 at 2.71 and 2 at 3.30 Å), 2 Rh at 2.80 Å and 6 Hf (4 at 3.01 and 2 at 3.02 Å)"}, "shortest_distances_of_other_pairs_Å": {"Rh–Rh": 3.3}, "lowest_mixture_of_other_formulas": [{"formula": "HfZn2", "space_group": "Fd-3m", "share_of_atoms": 0.375, "formation_energy_eV_per_atom": -0.288, "structure_is_from": "the Materials Project"}, {"formula": "HfRhZn", "space_group": "Cmcm", "share_of_atoms": 0.375, "formation_energy_eV_per_atom": -0.742, "structure_is_from": "Alexandria"}, {"formula": "HfRh", "space_group": "Cmcm", "share_of_atoms": 0.25, "formation_energy_eV_per_atom": -0.946, "structure_is_by_analogy": true}], "energy_above_that_mixture_meV_per_atom": 85}, "structure": {"cell": {"a": 6.993, "c": 3.303}, "sites": [["Hf", "3f", 0.4156, 0, 0], ["Rh", "2d", "1/3", "2/3", 0.5], ["Zn", "3g", 0.7765, 0, 0.5]], "relaxed_in": "r²SCAN", "before_relaxation": {"source": "a calculated one from the Alexandria database", "space_group": "P-62m", "cell": {"a": 7.052, "c": 3.316}, "sites": [["Hf", "3f", 0.4162, 0, 0], ["Rh", "2d", "1/3", "2/3", 0.5], ["Zn", "3g", 0.776, 0, 0.5]]}}, "notes_on_the_results": {"notes": ["No lower state came from starting with parallel or opposed spins."]}, "run_times": {"relaxation_and_ground_state": ["The learned potential PET-MAD, first guess at the structure, which DFT may not use (8 atoms): 13 s on 4 vCPUs (AMD EPYC).", "r²SCAN single point, 11 runs: from 10 s (8 atoms, 396 k-points, light settings) to 76 s (16 atoms, 150 k-points, spin-polarised, light settings) on 4 vCPUs (Intel Xeon), summing to 5.7 min.", "r²SCAN single point, 3 runs (16 atoms, spin-polarised, light settings): from 18 s (198 k-points) to 63 s (216 k-points) on 16 vCPUs, summing to 2.2 min.", "r²SCAN relaxation (8 atoms, 297 k-points, 5 steps): 50 s on 4 vCPUs (Intel Xeon).", "r²SCAN single point with band energies (8 atoms, 432 k-points, bands at 162 k-points): 42 s on 4 vCPUs (Intel Xeon).", "r²SCAN single point with density of states (8 atoms, 225 k-points, 1,800-point k-mesh for the density of states): 48 s on 4 vCPUs (Intel Xeon).", "r²SCAN+SOC single point with density of states (8 atoms, 225 k-points, 1,800-point k-mesh for the density of states): 68 s on 16 vCPUs (Intel Xeon).", "Together these used 87 vCPU-minutes."]}}